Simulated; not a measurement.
{"formula": "Zr5Zn2", "space_group": "C2/c", "property": "electric field gradients and quadrupole couplings", "method": {"name": "r²SCAN", "program": "dft", "known_error": "In our tests on 74 crystals, 83 quadrupole couplings of various elements lay typically 10% from the measured ones, and within 25% four times in five, though small ones can be far off."}, "notes": ["The gradients are for atoms at rest. Vzz is the tensor's principal value of largest size. A coupling is the size of eQVzz/h, for the isotope's tabulated quadrupole moment Q (Stone, IAEA, INDC(NDS)-0833, 2021). A site's number counts its element's sites in the structure's order."], "caution": "Some of these results are doubtful; see the notes after them.", "structure": {"cell": {"a": 13.962, "b": 5.226, "c": 7.926, "beta": 96.66}, "sites": [["Zr", "4e", 0, 0.2248, 0.25], ["Zr", "8f", 0.1273, 0.2095, 0.9575], ["Zr", "8f", 0.2293, 0.3487, 0.315], ["Zn", "8f", 0.0766, 0.312, 0.5995]], "relaxed_in": "r²SCAN", "starting_structure": "a calculated one from the Alexandria database"}, "values": {"sites": {"Zr1": {"Vzz_1e21_V_per_m2": -1.51, "asymmetry": 0.43, "isotope": "91Zr", "quadrupole_coupling_size_MHz": 6.41, "highest_NQR_line_MHz": 1.86}, "Zr2": {"Vzz_1e21_V_per_m2": -3.8, "asymmetry": 0.29, "isotope": "91Zr", "quadrupole_coupling_size_MHz": 16.2, "highest_NQR_line_MHz": 4.77}, "Zr3": {"Vzz_1e21_V_per_m2": -4.07, "asymmetry": 0.76, "isotope": "91Zr", "quadrupole_coupling_size_MHz": 17.3, "highest_NQR_line_MHz": 4.76}, "Zn": {"Vzz_1e21_V_per_m2": -2.66, "asymmetry": 0.43, "Vzz_axis": "towards a neighbouring Zr", "isotope": "67Zn", "quadrupole_coupling_size_MHz": 7.85, "highest_NQR_line_MHz": 2.28}}}, "ground_state": {"method": "r²SCAN", "program": "dft", "energy_above_hull_meV_per_atom": 55, "magnetic_order": "none"}, "notes_on_the_results": {"notes": ["At Zr1, Zr2 and Zr3, a coarser mesh of k-points may change the gradient by up to a quarter, or by 0.04 × 10²¹ V/m² where it is small."]}, "run_times": {"this_property": ["r²SCAN single point with electric field gradients, 2 runs (14 atoms): 17 s (360 k-points) and 27 s (672 k-points) on 16 vCPUs (AMD EPYC)."]}}